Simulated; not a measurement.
{"formula": "LaYO2Se", "space_group": "P2_1/m", "property": "refractive index and optical absorption", "method": {"name": "r²SCAN by independent particles, moved to HSE06's gap, without excitons, local fields, phonons or spin–orbit coupling", "program": "dft", "known_error": "In our tests on 54 crystals with direct gaps over 1.2 eV, it missed the refractive index measured below the gap by 3% on average, while Abbe numbers were about a quarter too high, and absorption near the edge was often only half the measured."}, "notes": ["r²SCAN misplaces the f levels of La, so the transitions from or to them are unreliable.", "The onsets share the error of HSE06's gap. In our tests on 150 semiconductors to which it gave 1 to 4 eV, HSE06 missed the measured gap by 0.3 eV on average, and was up to about 1 eV too narrow in ionic ones.", "Coordinates of k are in the reciprocal axes of the conventional cell.", "The remaining notes are on the crystal's structure and ground state.", "The gap in r²SCAN is typically 20 to 30% too narrow, by our tests."], "values": {"refractive_index_at_long_wavelengths": 2.21, "electronic_permittivity": 4.87, "refractive_index_at_589_nm": 2.29, "refractive_index_at_589_nm_by_polarisation": {"perpendicular to the bc plane": 2.24, "along b": 2.28, "along c": 2.36}, "birefringence_at_long_wavelengths": 0.094, "birefringence_at_589_nm": 0.116, "abbe_number": 19, "onset_of_direct_absorption_at_1_per_μm_eV": 3.87, "onset_above_band_gap_eV": 0.47, "onset_of_direct_absorption_at_10_per_μm_eV": 4.31, "direct_absorption_at_589_nm_per_μm": 0, "efficiency_of_an_ideal_solar_cell_0.5_μm_thick_by_direct_absorption_percent": 0.2}, "structure": {"cell": {"a": 6.674, "b": 4.107, "c": 7.815, "beta": 108.38}, "sites": [["La", "2e", 0.1919, 0.25, 0.4282], ["Y", "2e", 0.1709, 0.25, 0.9204], ["O", "2e", 0.9855, 0.25, 0.6299], ["O", "2e", 0.9853, 0.25, 0.1117], ["Se", "2e", 0.549, 0.25, 0.2466]], "relaxed_in": "r²SCAN", "starting_structure": "a calculated one from the Alexandria database"}, "ground_state": {"method": "r²SCAN", "program": "dft", "energy_above_hull_meV_per_atom": 16, "magnetic_order": "none"}, "notes_on_the_results": {"notes": ["Every transition is moved up by 0.50 eV, which makes the least direct gap 3.76 eV, as in HSE06. The band gap in HSE06 is 3.40 eV, and without phonons nothing is absorbed between the two.", "The transition across r²SCAN's least direct gap, at a point near k = (0.46, 0, −0.07), is weak: its Kane energy 2|p|²/m is 0.31 eV, as a mean over polarisations. The first transition at that point whose mean Kane energy is 1 eV or more lies 0.48 eV higher.", "Some polarisation reaches 1 per μm at 3.79 eV, and at 4.37 eV all of them do, a spread of 0.58 eV. The first polarisation lies along b and the last nearly perpendicular to the bc plane, 90° apart.", "Up to 11 eV, the mean ε₂, smoothed, has peaks of 5.1 at 4.7 eV and 6.5 at 8.1 eV."]}, "run_times": {"this_property": ["HSE06 single point with band energies (10 atoms, 50 k-points, bands at 8 k-points): 27 s on 16 vCPUs (AMD EPYC).", "r²SCAN single point with independent-particle optics, 2 runs (10 atoms, 96 k-points): 22 s (1 k-point for the optics, 53 empty bands) and 4.7 min (74 empty bands) on 4 vCPUs (AMD EPYC).", "Together these used 28 vCPU-minutes."]}}